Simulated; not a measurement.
{"formula": "CaNi5P2", "space_group": "Immm", "property": "magnetic ground state among collinear orders", "method": {"name": "r²SCAN", "program": "dft", "known_error": "On metals of V to Ni other than oxides and halides in our tests, it told rightly whether a magnet has a net moment or is an antiferromagnet in 82 of 96, made strong magnets' net moments 14% too large on average, and gave moments to 13 of 22 that have no magnetic order. Its competing phases and elements may have used one too. Put on one zero, their energies agreed within 0.13 meV per atom in nine of ten, but about one magnetic run in fifty ended in another state."}, "notes": ["The moments are spins alone, and a site's is that within a sphere whose radius is about 0.4 of its atom's shortest bond.", "A label such as Ni1 counts that element's sites, in the structure's order.", "Moments that are too large can reverse the polarisation's sign, as they do in iron.", "In our tests r²SCAN made most magnetic metals' net moments too large, a few by over half. A weak moment can be several times too large, and even a large one may not be real."], "caution": "Some of these results are doubtful; see the notes after them.", "values": {"magnetic_order": "ferromagnetic", "kind_of_order_is_decided_in_this_method": false, "net_moment_μB_per_formula_unit": 0.58, "magnetisation_T": 0.065, "site_moments_μB": {"Ni1": 0.16, "Ni2": 0.11}, "spin_polarisation_at_fermi_level_percent": -9, "list_of_orders": [{"order": "parallel spins", "energy_meV_per_magnetic_atom": 0}, {"order": "no moments", "energy_meV_per_magnetic_atom": 1.7}]}, "structure": {"cell": {"a": 3.612, "b": 6.434, "c": 8.831}, "sites": [["Ca", "2a", 0, 0, 0], ["Ni", "2d", 0.5, 0, 0.5], ["Ni", "8l", 0, 0.1878, 0.3435], ["P", "4j", 0.5, 0, 0.2553]], "relaxed_in": "r²SCAN", "starting_structure": "a calculated one from the Open Quantum Materials Database"}, "ground_state": {"method": "r²SCAN", "program": "dft", "energy_above_hull_meV_per_atom": 6}, "notes_on_the_results": {"notes": ["By their coarse meshes of k-points, the list's energies can be several meV off.", "The polarisation is averaged over about 0.1 eV, and is negative since it favours the minority spin.", "The magnetic order is undecided, since the lowest states are too close to rank with confidence. One of them has no moments, and the values are for another. DFT often gives a metal weak moments that the real one lacks, so this one's may not be real.", "This is the lowest state found from seven collinear starts. The list's distances and energies, per Ni, are from rougher runs with fewer k-points, on the structure relaxed from parallel spins. With the two compared states relaxed and with the full k-points, the best other state lies 1.0 meV per Ni higher."]}}